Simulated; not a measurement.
{"material": "amorphous SiO₂/largely crystalline HfO₂ with an oxide layer of 75% B and 25% Sm", "family": "dipole layers between amorphous silica and largely crystalline hafnia", "design": {"dopant": "Sm", "codopant": "B", "share": 75}, "added_cations_1e14_per_cm2": {"B": 5.44, "Sm": 1.81}, "method": "Learned potentials made this structure. NEP89 quenched the two films, and PET-MAD relaxed them, and then, with every mass set to 25 u, melted the middle of the stack at 5000 K, held it at 3200 K for 4.5 ps, cooled it to 1400 K in 9 ps and then to 100 K, and relaxed it. r²SCAN in our DFT code at 500 eV (PAW, Γ point, dipole correction) then relaxed it for up to 12 steps, towards 0.12 eV/Å. Atoms tagged 0 stayed where the potentials put them, and those tagged 2 moved as one body. The undoped stacks' and crystalline oxides' values were calculated beforehand in our DFT code, with the same PAW files. A threshold shift is the vacuum step of a blank, which is the same stack with a layer of HfO₂, less this stack's. The learned potential is poor for open 4f shells, so it melted Y in place of Sm, and only the DFT relaxation tells the two apart. There Sm is trivalent, with its 4f electrons held in the core, so their levels are left out of the gap.", "check_against_measurements": "This method missed its check: for six elements, differences between mean shifts were 0.32 V off, where 0.25 was allowed and predicting no change gives 0.44. That supports a large change's direction, and not its size. The other quantities are unchecked. No measured shift was compared for B. No measured shift was compared for Sm.", "limits": "There is no silicon channel, gate metal or fixed charge, and the layer was put at the interface by hand. The potentials have no explicit long-range electrostatics. PET-MAD's energies favour large dipoles more than r²SCAN's do, so it probably exaggerates differences between layers. The slab's free faces can set its gap. The melt's height is fixed by an assumed volume for each oxide, which the added thickness mostly repeats.", "note": "This is one small glass. Its step scatters from glass to glass by 0.6 to 1.2 V, depending on the layer, so only the mean of many is a prediction. A state's shares are as our DFT code divides it among the atoms, and another division would give other shares.", "caution": "Some of these results are doubtful; see the notes after them.", "zero_of_the_shifts": "The blank only adds HfO₂ to HfO₂, which should shift nothing, yet its vacuum step lies 0.26 ± 0.05 V from that of the stack with no layer, for an unknown cause. So the zero of these shifts is unsure by about that much, and those from the blank were mostly more negative than the measured ones. This layer's mean shift is negative from the blank and positive from the stack with no layer, so the calculation doesn't show which way it moves a threshold.", "threshold_shift_of_all_cells_V": {"mean": -0.208, "standard_error": 0.078, "cells": 127, "mean_from_the_stack_with_no_layer": 0.052}, "r2SCAN": {"vacuum_step_hafnia_less_silica_eV": -1.476, "slab_gap_eV": 4.329, "highest_filled_state_shares": {"Si": 0.0, "O": 0.94, "Hf": 0.06, "Sm": 0.0, "B": 0.0}, "lowest_empty_state_shares": {"Si": 0.0, "O": 0.39, "Hf": 0.61, "Sm": 0.0, "B": 0.0}, "threshold_shift_V": -0.666, "largest_force_left_eV_per_angstrom": 0.093, "dopants": {"B": {"effective_coordination_number": 2.96, "oxygen_bond_angstrom": 1.369, "share_of_its_oxygens_on_Si": 0.53, "share_of_its_oxygens_on_Hf": 0.47}, "Sm": {"effective_coordination_number": 4.63, "oxygen_bond_angstrom": 2.278, "share_of_its_oxygens_on_Si": 0.55, "share_of_its_oxygens_on_Hf": 0.45}}, "Si_O_Si_bridges": 41, "oxygens_on_one_Si": 15, "O_O_bonds": 0}, "structure_from_the_learned_potentials": {"cell_angstrom": [10.5, 10.5, 29.0], "elements": "Si Si O O O Si O Si Si O O Si O O Si O O O O O O Si O O Si Si Si Si O O O Si O O O O Si O Si O O O O O Si O O O Si O O Si O Si O O Si O O O Si O Si O O O O O Si O Si O Hf O Hf O O O O O O O O O Hf Hf Hf Hf O O O O O O O Hf Hf Hf O O O O O Hf Hf O O O O Hf O Hf O O O Hf O Hf Hf O Hf O O Hf O O O O Hf Hf Hf O Hf O O O O O Hf O Hf O O O Sm B O B O O O O O O O O O Sm B B O B B O", "tags": "11010011101110000100101101000010011000100000001101111100010111110011101111111111112121212122211211222122222122221212212212121221212111212111122211111111111111111111", "positions_angstrom": [[9.726, 6.099, 11.591], [5.728, 7.514, 9.535], [6.332, 1.3, 5.23], [5.023, 4.522, 13.067], [5.314, 8.679, 8.438], [4.929, 1.329, 6.084], [4.257, 2.466, 11.314], [9.659, 3.435, 9.837], [2.047, 9.409, 12.162], [9.841, 3.925, 6.958], [4.322, 2.208, 13.86], [7.453, 10.24, 13.006], [9.999, 3.206, 16.01], [1.359, 10.039, 5.477], [8.41, 9.022, 7.424], [3.289, 8.158, 5.657], [5.456, 6.79, 6.454], [9.936, 4.809, 10.6], [3.045, 9.826, 7.67], [9.927, 9.384, 6.995], [4.564, 6.537, 10.052], [8.284, 3.799, 7.419], [1.941, 1.516, 10.557], [1.861, 3.774, 16.339], [10.483, 0.13, 6.122], [9.384, 9.586, 15.234], [7.74, 1.018, 6.005], [6.879, 6.454, 7.148], [4.402, 2.863, 6.164], [0.426, 1.409, 6.992], [0.664, 10.252, 11.854], [3.821, 6.833, 6.436], [3.861, 0.31, 5.394], [2.499, 3.816, 12.741], [6.59, 3.243, 14.59], [8.003, 7.577, 6.819], [0.567, 2.962, 7.384], [3.082, 6.84, 7.915], [0.589, 1.368, 11.466], [7.867, 2.301, 6.991], [8.279, 9.181, 9.016], [9.19, 0.723, 5.251], [6.716, 6.516, 8.767], [3.444, 5.372, 5.81], [4.472, 10.071, 8.443], [1.948, 3.514, 6.809], [6.718, 1.217, 12.973], [4.244, 0.196, 9.892], [2.856, 9.693, 6.04], [0.742, 6.637, 11.896], [9.732, 2.082, 10.835], [3.434, 5.843, 9.124], [6.51, 8.198, 10.739], [5.866, 1.788, 14.262], [8.104, 3.951, 9.011], [0.556, 2.949, 9.002], [3.469, 4.04, 6.76], [2.321, 8.174, 11.127], [7.447, 10.14, 6.786], [2.332, 8.846, 13.692], [4.032, 3.308, 12.701], [3.275, 0.01, 12.177], [5.558, 4.74, 14.654], [8.883, 8.051, 15.173], [3.98, 4.497, 8.265], [5.157, 0.792, 7.618], [2.169, 5.904, 10.157], [8.214, 9.888, 11.595], [3.462, 1.1, 10.951], [7.414, 4.981, 6.723], [8.068, 8.655, 10.556], [9.021, 7.377, 10.847], [7.401, 6.769, 19.597], [6.371, 9.136, 13.407], [7.537, 1.366, 19.632], [0.472, 9.628, 14.888], [9.413, 7.657, 20.09], [7.551, 2.604, 17.981], [5.609, 5.289, 19.91], [9.109, 0.1, 19.645], [2.465, 5.358, 19.843], [9.326, 2.689, 20.07], [2.363, 9.576, 23.761], [5.794, 7.859, 20.16], [2.36, 2.892, 22.236], [2.237, 3.843, 18.375], [5.86, 8.14, 22.241], [9.621, 9.11, 18.387], [4.111, 6.737, 21.755], [3.559, 5.411, 17.607], [9.362, 9.572, 23.766], [7.61, 9.259, 21.948], [2.36, 1.515, 23.708], [7.924, 4.95, 18.97], [4.17, 2.986, 18.38], [4.113, 0.226, 23.333], [2.435, 9.078, 18.046], [9.329, 3.802, 17.933], [2.361, 6.766, 23.711], [0.611, 9.259, 21.945], [0.614, 6.738, 21.754], [5.78, 8.155, 16.139], [0.611, 4.009, 21.943], [5.861, 2.892, 22.236], [7.612, 0.225, 23.334], [2.359, 4.324, 23.762], [7.609, 6.739, 21.755], [4.187, 7.934, 17.956], [4.11, 1.488, 21.752], [7.611, 5.475, 23.334], [0.613, 1.487, 21.75], [9.361, 2.891, 22.235], [0.307, 5.037, 18.571], [5.862, 4.32, 23.765], [5.958, 0.274, 19.422], [4.111, 5.476, 23.336], [7.612, 1.487, 21.751], [7.624, 6.931, 16.137], [0.612, 5.475, 23.333], [9.362, 6.762, 23.708], [0.427, 1.382, 19.69], [4.111, 4.01, 21.947], [3.4, 0.187, 18.415], [9.361, 8.141, 22.24], [0.896, 10.188, 18.758], [4.114, 9.262, 21.944], [9.361, 1.511, 23.704], [8.627, 5.229, 16.472], [2.362, 8.142, 22.238], [4.303, 1.398, 19.609], [0.612, 0.226, 23.332], [6.805, 5.769, 14.657], [4.145, 6.573, 19.613], [0.559, 2.564, 18.169], [5.86, 9.57, 23.77], [8.106, 7.82, 17.959], [9.362, 4.322, 23.763], [2.439, 7.966, 19.979], [6.046, 4.002, 18.439], [5.635, 0.65, 15.345], [0.792, 6.615, 19.644], [5.862, 1.51, 23.703], [7.612, 4.01, 21.946], [5.858, 6.761, 23.71], [8.666, 4.249, 14.471], [0.751, 3.63, 15.62], [4.168, 5.666, 15.187], [1.732, 9.2, 14.905], [5.988, 2.735, 20.127], [9.214, 10.128, 16.739], [0.696, 4.05, 14.256], [8.641, 10.465, 14.112], [0.763, 2.177, 12.874], [5.328, 4.261, 16.419], [9.01, 5.579, 12.894], [0.692, 7.801, 17.992], [2.577, 9.184, 15.973], [4.721, 9.382, 14.66], [5.304, 7.578, 17.262], [1.767, 6.891, 11.047], [2.285, 2.418, 20.072], [4.221, 5.153, 16.446], [1.343, 3.353, 13.267], [6.047, 6.497, 17.724]]}, "structure_after_r2SCAN": {"cell_angstrom": [10.5, 10.5, 29.0], "elements": "Si Si O O O Si O Si Si O O Si O O Si O O O O O O Si O O Si Si Si Si O O O Si O O O O Si O Si O O O O O Si O O O Si O O Si O Si O O Si O O O Si O Si O O O O O Si O Si O Hf O Hf O O O O O O O O O Hf Hf Hf Hf O O O O O O O Hf Hf Hf O O O O O Hf Hf O O O O Hf O Hf O O O Hf O Hf Hf O Hf O O Hf O O O O Hf Hf Hf O Hf O O O O O Hf O Hf O O O Sm B O B O O O O O O O O O Sm B B O B B O", "tags": "11010011101110000100101101000010011000100000001101111100010111110011101111111111112121212122211211222122222122221212212212121221212111212111122211111111111111111111", "positions_angstrom": [[9.65, 6.032, 11.628], [5.712, 7.503, 9.528], [6.332, 1.3, 5.23], [4.746, 4.362, 13.211], [5.314, 8.679, 8.438], [4.929, 1.329, 6.084], [4.089, 2.359, 11.384], [9.627, 3.373, 9.832], [1.925, 9.281, 12.181], [9.841, 3.925, 6.958], [4.154, 1.968, 13.913], [7.315, 10.109, 13.05], [9.717, 3.089, 16.157], [1.359, 10.039, 5.477], [8.41, 9.022, 7.424], [3.289, 8.158, 5.657], [5.456, 6.79, 6.454], [9.856, 4.676, 10.72], [3.045, 9.826, 7.67], [9.927, 9.384, 6.995], [4.539, 6.537, 10.046], [8.284, 3.799, 7.419], [1.821, 1.37, 10.545], [1.6, 3.538, 16.474], [10.483, 0.13, 6.122], [9.142, 9.337, 15.309], [7.74, 1.018, 6.005], [6.879, 6.454, 7.148], [4.402, 2.863, 6.164], [0.426, 1.409, 6.992], [0.542, 10.084, 11.804], [3.821, 6.833, 6.436], [3.861, 0.31, 5.394], [2.28, 3.568, 12.875], [6.346, 3.115, 14.68], [8.003, 7.577, 6.819], [0.567, 2.962, 7.384], [3.082, 6.84, 7.915], [0.445, 1.199, 11.411], [7.867, 2.301, 6.991], [8.279, 9.181, 9.016], [9.19, 0.723, 5.251], [6.716, 6.516, 8.767], [3.444, 5.372, 5.81], [4.472, 10.071, 8.443], [1.948, 3.514, 6.809], [6.598, 1.103, 13.043], [4.202, 0.164, 9.899], [2.856, 9.693, 6.04], [0.689, 6.513, 11.902], [9.64, 1.943, 10.714], [3.418, 5.829, 9.122], [6.498, 8.174, 10.73], [5.72, 1.633, 14.334], [8.104, 3.951, 9.011], [0.556, 2.949, 9.002], [3.469, 4.04, 6.76], [2.263, 8.054, 11.16], [7.447, 10.14, 6.786], [2.18, 8.764, 13.736], [3.822, 3.114, 12.804], [3.152, -0.124, 12.168], [5.271, 4.568, 14.794], [8.524, 7.847, 15.279], [3.98, 4.497, 8.265], [5.157, 0.792, 7.618], [2.145, 5.823, 10.145], [8.154, 9.806, 11.664], [3.342, 0.984, 10.963], [7.414, 4.981, 6.723], [8.056, 8.616, 10.56], [8.997, 7.315, 10.827], [7.067, 6.576, 19.752], [6.194, 9.022, 13.389], [7.204, 1.188, 19.781], [0.192, 9.24, 14.847], [9.087, 7.45, 20.234], [7.224, 2.432, 18.128], [5.287, 5.095, 20.06], [8.765, -0.086, 19.739], [2.138, 5.149, 19.985], [8.992, 2.488, 20.231], [2.023, 9.362, 23.913], [5.452, 7.656, 20.305], [2.021, 2.678, 22.388], [1.911, 3.629, 18.53], [5.521, 7.927, 22.393], [9.308, 8.908, 18.522], [3.771, 6.524, 21.907], [3.265, 5.168, 17.751], [9.023, 9.358, 23.918], [7.271, 9.046, 22.1], [2.021, 1.302, 23.86], [7.596, 4.772, 19.11], [3.845, 2.761, 18.523], [3.773, 0.013, 23.485], [2.101, 8.868, 18.16], [9.003, 3.63, 18.063], [2.022, 6.553, 23.863], [0.272, 9.046, 22.097], [0.274, 6.525, 21.906], [5.455, 7.971, 16.294], [0.271, 3.796, 22.095], [5.522, 2.679, 22.388], [7.273, 0.012, 23.486], [2.019, 4.111, 23.914], [7.27, 6.526, 21.907], [3.841, 7.717, 18.09], [3.77, 1.275, 21.904], [7.272, 5.262, 23.486], [0.274, 1.274, 21.902], [9.022, 2.678, 22.387], [-0.006, 4.832, 18.711], [5.523, 4.107, 23.917], [5.631, 0.09, 19.571], [3.771, 5.262, 23.488], [7.273, 1.274, 21.903], [7.297, 6.762, 16.306], [0.272, 5.262, 23.485], [9.022, 6.549, 23.86], [0.091, 1.179, 19.836], [3.772, 3.796, 22.1], [3.059, -0.029, 18.575], [9.022, 7.928, 22.392], [0.583, 9.954, 18.965], [3.775, 9.048, 22.096], [9.022, 1.298, 23.856], [8.318, 5.078, 16.624], [2.023, 7.929, 22.39], [3.972, 1.186, 19.757], [0.273, 0.013, 23.484], [6.494, 5.632, 14.792], [3.816, 6.371, 19.764], [0.224, 2.35, 18.31], [5.521, 9.356, 23.922], [7.746, 7.668, 18.116], [9.022, 4.109, 23.915], [2.106, 7.755, 20.121], [5.707, 3.807, 18.582], [5.548, 0.515, 15.445], [0.467, 6.41, 19.79], [5.523, 1.296, 23.855], [7.272, 3.796, 22.098], [5.519, 6.548, 23.863], [8.442, 4.161, 14.508], [0.491, 3.403, 15.753], [3.871, 5.472, 15.337], [1.49, 8.97, 14.95], [5.65, 2.548, 20.278], [9.074, 9.888, 16.821], [0.448, 3.73, 14.36], [8.436, 10.289, 14.226], [0.529, 1.962, 12.85], [5.019, 4.023, 16.528], [8.91, 5.592, 12.95], [0.368, 7.583, 18.132], [2.254, 8.972, 16.074], [4.514, 9.249, 14.712], [4.963, 7.371, 17.402], [1.713, 6.777, 11.055], [1.946, 2.218, 20.219], [3.912, 4.918, 16.58], [1.112, 3.088, 13.346], [5.704, 6.283, 17.86]]}, "notes_on_the_results": {"known_limit": "Where our DFT code holds a lanthanide's 4f shell in the core, it uses pslibrary's PAW files with an added f projector. That projector was set by agreement with VASP, so a repeat in VASP isn't wholly independent. "}, "run_times": ["melt and quench of 2 cells with the learned potential PET-MAD, 64 runs (164 atoms): 2,184 to 7,458 s each on 4 vCPUs (AMD EPYC, Intel Xeon).", "r²SCAN relaxation in our DFT code, 128 runs (164 atoms): 127 to 865 s each on 16 vCPUs (AMD EPYC, Intel Xeon).", "HSE06 single point in our DFT code, 4 runs (164 atoms): 640 to 742 s each on 16 vCPUs (AMD EPYC, Intel Xeon)."]}